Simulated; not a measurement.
{"formula": "Sr2PdIrO6", "space_group": "C2/m", "property": "band gap", "method": {"name": "HSE06, without phonons or spin–orbit coupling", "program": "dft", "known_error": "In our one test on a magnet of a 4d or 5d metal HSE06's gap was about 2 eV wider than the measured one, and in 44 magnetic insulators of 3d metals it missed by 0.7 eV on average."}, "notes": ["Whether the gap is direct is judged in the zone of the magnetic cell, which is twice as large as the crystal's primitive cell and folds its bands.", "Spin–orbit coupling, which is left out, may change this gap.", "The remaining notes are on the crystal's structure and ground state.", "The magnetic orders were compared without spin–orbit coupling, which is strong on Ir, and can change which is lowest.", "r²SCAN can choose the wrong magnetic order, or give one to a crystal that really has none."], "caution": "Some of these results are doubtful; see the notes after them.", "values": {"band_gap_eV": 1.74, "gap_type": "indirect, but nearly direct", "least_direct_gap_eV": 1.75, "band_gap_with_spin_orbit_eV": null}, "structure": {"cell": {"a": 10.557, "b": 5.388, "c": 5.042, "beta": 109.39}, "sites": [["Sr", "4i", 0.2284, 0, 0.7118], ["Pd", "2a", 0, 0, 0], ["Ir", "2d", 0, 0.5, 0.5], ["O", "4i", 0.326, 0, 0.2273], ["O", "8j", 0.0723, 0.2485, 0.3083]], "relaxed_in": "r²SCAN", "starting_structure": "a calculated one from the Alexandria database"}, "ground_state": {"method": "r²SCAN", "program": "dft", "energy_above_hull_meV_per_atom": 29, "band_gap_eV": 0.54, "band_gap_with_spin_orbit_eV": 0.41, "magnetic_order": "antiferromagnetic"}, "notes_on_the_results": {"notes": ["HSE06 can hold up moments and open a false gap in a compound of a 4d or 5d metal that is really a metal, as many ruthenates and molybdates are.", "HSE06 with spin–orbit coupling isn't set up here for magnets. The change that the coupling makes in r²SCAN would leave a gap of 1.61 eV, but what it does to this partly filled shell there needn't hold in HSE06."]}, "run_times": {"this_property": ["HSE06 single point with band energies (20 atoms, 24 k-points, bands at 3 k-points, spin-polarised): 56 s on 16 vCPUs (AMD EPYC)."]}}